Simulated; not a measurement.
{"formula": "FeSbSe", "space_group": "P2_1/c", "property": "lattice thermal conductivity", "of": {"temperature_K": 300}, "method": {"name": "the phonons' Boltzmann equation with three-phonon, four-phonon and isotope scattering, and wave-like tunnelling between branches, on forces from r²SCAN", "program": "The DFT code, phono3py 4.13 and FourPhonon 1.3, with our own scripts for the force constants", "known_error": "In our test of r²SCAN near 300 K on 44 crystals that are bonded in three dimensions, it lay typically 13% above single crystals' measured values and 50% above polycrystals', and one in ten was off by a factor of 2."}, "notes": ["The crystal is taken as perfectly ordered, and any mixing of its elements on one kind of site, as in a solid solution, would usually lower the conductivity, and greatly if their masses differ widely.", "The conductivity is a mean over directions, for the perfect lattice as it is at 0 K, whether or not that survives to this temperature.", "The force constants were fitted to the forces in 118 randomly displaced supercells, with Born charges found by perturbation theory with r²SCAN.", "The strongest bonds set the cubic forces' share, which says little of a loosely held atom.", "The carriers' medians are weighted by the heat that each mode carries, and that of the free path needn't be the product of the other two. These medians follow whichever modes still carry the heat, so more scattering can raise them.", "Branches are counted from the lowest at each wavevector.", "The phonons' mesh has 729 wavevectors, and a listed mode's share of the heat is that of all its equivalent wavevectors together. The modes nearest Γ also stand for the longer waves that the mesh misses, so their shares, and those of the lowest frequencies, depend on the mesh.", "Tunnelling between branches is in the conductivity, and is left out of the shares of the heat and of the medians.", "The grains' walls are taken to scatter every phonon. The values by axis within one grain have the bulk crystal's tunnelling.", "Wavevectors q are in the reciprocal axes of the conventional cell.", "The values leave out spin–orbit coupling."], "caution": "The crystal's structure or ground state is in some doubt; see the notes after the results.", "structure": {"cell": {"a": 6.205, "b": 6.099, "c": 6.211, "beta": 113.35}, "sites": [["Fe", "4e", 0.2096, 0.0089, 0.202], ["Sb", "4e", 0.3569, 0.638, 0.1248], ["Se", "4e", 0.1461, 0.1376, 0.8278]], "relaxed_in": "r²SCAN", "starting_structure": "a calculated one from the Materials Project"}, "values": {"conductivity_W_per_m_K": 16, "conductivity_by_axis_W_per_m_K": {"a": 16, "b": 15, "c": 16}, "principal_conductivities_W_per_m_K": [15, 15, 16], "isotopically_pure_conductivity_W_per_m_K": 16, "conductivity_in_100_nm_grains_W_per_m_K": 7.9, "conductivity_by_axis_within_one_100_nm_grain_W_per_m_K": {"a": 7.9, "b": 8.1, "c": 8.1}, "frequency_below_which_heat_is_carried_in_100_nm_grains_cm-1": {"50%": 88, "90%": 172}, "percent_of_heat_by_the_lowest_three_branches_in_100_nm_grains": 67, "lattice_thermal_diffusivity_mm2_per_s": 7.4, "isochoric_heat_capacity_MJ_per_m3_K": 2.12, "heat_carriers": {"median_free_path_nm": 91, "median_speed_km_per_s": 3.0, "median_lifetime_ps": 28, "percent_of_heat_capacity_that_carries_half_the_heat": 1.3}, "frequency_below_which_heat_is_carried_cm-1": {"50%": 70, "90%": 132}, "percent_of_heat_by_frequency_cm-1": {"0 to 20": 4, "20 to 40": 20, "40 to 60": 18, "60 to 80": 20, "80 to 100": 18, "100 to 120": 8, "120 to 140": 4, "140 to 160": 2, "160 to 180": 2, "over 180": 4}, "percent_of_heat_by_branch": {"1": 32, "2": 23, "3": 25, "4": 3, "5": 3, "6": 1, "7 to 36": 12}, "modes_that_carry_the_most_heat": [{"branch": 3, "at": "q = (1/9, 0, 0)", "equivalent_wavevectors": 2, "frequency_cm-1": 36, "speed_km_per_s": 5.5, "lifetime_ps": 100, "percent_of_heat": 2.0}, {"branch": 3, "at": "q = (1/9, 0, −1/9)", "equivalent_wavevectors": 2, "frequency_cm-1": 38, "speed_km_per_s": 5.3, "lifetime_ps": 110, "percent_of_heat": 1.9}, {"branch": 3, "at": "q = (0, 0, 1/9)", "equivalent_wavevectors": 2, "frequency_cm-1": 36, "speed_km_per_s": 5.5, "lifetime_ps": 88, "percent_of_heat": 1.7}, {"branch": 1, "at": "q = (0, 0, 1/9)", "equivalent_wavevectors": 2, "frequency_cm-1": 20, "speed_km_per_s": 3.2, "lifetime_ps": 260, "percent_of_heat": 1.6}, {"branch": 3, "at": "q = (0, 1/9, 0)", "equivalent_wavevectors": 2, "frequency_cm-1": 35, "speed_km_per_s": 5.7, "lifetime_ps": 74, "percent_of_heat": 1.4}, {"branch": 3, "at": "q = (1/9, 1/9, 0)", "equivalent_wavevectors": 4, "frequency_cm-1": 48, "speed_km_per_s": 5.4, "lifetime_ps": 46, "percent_of_heat": 1.4}, {"branch": 3, "at": "q = (0, 1/9, 1/9)", "equivalent_wavevectors": 4, "frequency_cm-1": 48, "speed_km_per_s": 5.4, "lifetime_ps": 42, "percent_of_heat": 1.3}, {"branch": 1, "at": "q = (1/9, 0, 0)", "equivalent_wavevectors": 2, "frequency_cm-1": 20, "speed_km_per_s": 3.0, "lifetime_ps": 210, "percent_of_heat": 1.2}], "heat_capacity_weighted_anharmonic_linewidth_percent_of_frequency": 0.39, "cubic_forces_at_classical_thermal_displacements_percent_of_harmonic": 13, "four_phonon_percent_of_heat_carrying_phonons_scattering": 2, "tunnelling_percent_of_conductivity": 1}, "ground_state": {"method": "r²SCAN", "program": "dft", "energy_above_hull_meV_per_atom": 137, "magnetic_order": "none"}, "notes_on_the_results": {"notes": ["The direction of the lowest principal value lies along b.", "The conductivity would be 2% higher without four-phonon scattering, and 1% lower in the relaxation-time approximation.", "Our own correction for the longest sound waves, which phono3py's mesh samples poorly, gives 11% of the conductivity.", "By the fitted force constants, the lowest optical mode at Γ is 98 cm⁻¹, with 73% of its kinetic energy on Sb and 23% on Se; and the lowest mode of the waves that double the cell, at q = (1/2, 0, 0), is 73 cm⁻¹, moving the atoms mostly along c, with 44% of its kinetic energy on Sb, 38% on Se and 18% on Fe.", "A separate calculation of its harmonic spectrum, by frozen waves, found no imaginary mode at its own wavevectors.", "The remaining notes are on the crystal's structure and ground state.", "Without spin–orbit coupling, a narrow gap in r²SCAN of a compound of Sb, Te, Hg or Tl can be too wide as well as too narrow."]}, "run_times": {"this_property": ["Drawing of randomly displaced supercells: 1 s on 4 vCPUs (AMD EPYC).", "r²SCAN single point, 98 runs: from 10 s (48 atoms, 2×2×2 k-mesh) to 58 s (60 atoms, 2×2×2 k-mesh) on 16 vCPUs, summing to 38 min.", "r²SCAN single point, 24 runs: from 29 s (36 atoms, 2×2×2 k-mesh) to 66 s (48 atoms, 6 k-points) on 4 vCPUs (AMD EPYC), summing to 17 min.", "r²SCAN DFPT permittivity and Born charges with their ground state (12 atoms, 180 k-points, further k-points of its own for the field's response): 64 s on 16 vCPUs (AMD EPYC).", "phono3py and FourPhonon, phonon Boltzmann transport with three-phonon scattering and randomly sampled four-phonon processes, after a fit of force constants to given forces (12 atoms, 729 three-phonon q-points): 6.2 min on 16 vCPUs (Intel Xeon).", "Together these used 13 vCPU-hours."]}}